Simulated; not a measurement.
{"formula": "Rb3Ce2ScSe6", "space_group": "C2/m", "property": "altermagnetism and spin splitting", "method": {"name": "r²SCAN+rVV10", "program": "dft", "known_error": "Its classing of a given order agreed with a second analysis for all 137 antiferromagnets in our tests, so it is as sure as the calculated order and structure."}, "notes": ["These values belong to the calculated collinear order, which may well not be the real one, and another order would have others.", "The remaining notes are on the crystal's structure and ground state.", "r²SCAN leaves the 4f electron of trivalent Ce at the Fermi level, which can make an insulator a metal. A partly filled 4f shell has several states in r²SCAN, and a calculation can end in one that is up to 0.1 eV per atom above the lowest.", "r²SCAN+rVV10 can choose the wrong magnetic order, or give one to a crystal that really has none."], "caution": "The crystal's structure or ground state is in some doubt; see the notes after the results.", "values": {"is_altermagnet": false, "largest_spin_moment_within_a_sphere_μB": 1.01}, "structure": {"cell": {"a": 7.387, "b": 12.794, "c": 8.251, "beta": 107.42}, "sites": [["Rb", "2a", 0, 0, 0], ["Rb", "4g", 0, 0.329, 0], ["Ce", "4h", 0, 0.1662, 0.5], ["Sc", "2d", 0, 0.5, 0.5], ["Se", "4i", 0.2539, 0, 0.6986], ["Se", "8j", 0.2219, 0.3437, 0.6968]], "relaxed_in": "r²SCAN+rVV10", "starting_structure": "a calculated one from the Alexandria database"}, "ground_state": {"method": "r²SCAN+rVV10", "program": "dft", "energy_above_hull_meV_per_atom": 19, "magnetic_order": "antiferromagnetic", "kind_of_order_is_decided_in_this_method": false}, "notes_on_the_results": {"notes": ["In the calculated order, spins are opposed in all of the Ce–Ce pairs at 4.25 Å and in all at 4.27 Å. The real crystal's pattern can be another.", "It isn't an altermagnet, since an inversion takes one spin's atoms to the other's, which makes the two spins' bands the same at every k-point. None of the orders that were searched is one.", "The remaining notes are on the crystal's structure and ground state.", "The magnetic order is undecided, since the lowest states are too close to rank with confidence.", "The gap depends on the order: in r²SCAN+rVV10 and on the same k-points, another state, with a net moment of 2.0 μB per formula unit, has a gap that is 0.09 eV narrower.", "Beside the open 4f shell of trivalent Ce, the gap in r²SCAN+rVV10 usually opens at the 4f levels, and one of this size was typically a third of HSE06's in our tests."]}}